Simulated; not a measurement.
{"formula": "KAgCeCl6", "space_group": "P-31c", "property": "spin–orbit splittings at the band edges", "method": {"name": "r²SCAN with spin–orbit coupling", "program": "dft", "known_error": "In our tests on 11 semiconductors with no atom heavier than tellurium, r²SCAN's split-off energies were typically 5% under the measured ones (in Carrier and Wei, arXiv:cond-mat/0403409), while its gaps are usually too narrow, and its spin splittings have had only one test against measurement (Sakano et al., arXiv:1205.3005)."}, "notes": ["The bands, and so the gap, were made self-consistent with spin–orbit coupling, with no atom moved.", "The crystal has an inversion, which with time reversal keeps every level twofold, so no band's spins are split.", "Coordinates of k are in the reciprocal axes of the conventional cell.", "The remaining notes are on the crystal's structure and ground state.", "r²SCAN+rVV10 puts Cu's and Ag's filled d levels too high, so such a compound's gap is typically 1 to 2 eV too narrow, and can close."], "structure": {"cell": {"a": 6.838, "c": 13.43}, "sites": [["K", "2b", 0, 0, 0], ["Ag", "2c", "1/3", "2/3", 0.25], ["Ce", "2d", "2/3", "1/3", 0.25], ["Cl", "12i", 0.0092, 0.3667, 0.6347]], "relaxed_in": "r²SCAN+rVV10", "starting_structure": "a calculated one from the Alexandria database"}, "values": {"r²SCAN_gap_without_the_coupling_eV": 0.78, "r²SCAN_gap_with_the_coupling_eV": 0.67, "valence_top_at": "near k = (0.67, −0.33, 0.33)", "conduction_bottom_at": "near k = (0.67, −0.33, 0.33)", "valence_spin_splitting_meV": 0, "valence_spin_splitting_coefficient_α_eV_Å": 0, "conduction_spin_splitting_meV": 0, "conduction_spin_splitting_coefficient_α_eV_Å": 0}, "ground_state": {"method": "r²SCAN+rVV10", "program": "dft", "energy_above_hull_meV_per_atom": 28, "magnetic_order": "none"}, "notes_on_the_results": {"notes": ["Without the coupling, neither edge is a threefold level that lies clear of the other bands, so no split-off energy is given."]}, "run_times": {"this_property": ["r²SCAN single point, 2 runs (18 atoms): 14 s (32 k-points) and 19 s (75 k-points) on 4 vCPUs (Intel Xeon).", "r²SCAN single point with band energies, 2 runs (18 atoms, 48 k-points): 9 s (bands at 36 k-points) and 12 s (bands at 16 k-points) on 16 vCPUs (Intel Xeon).", "r²SCAN+SOC single point with band energies (18 atoms, 32 k-points, with a search for the band edges over many further k-points): 20 s on 16 vCPUs (Intel Xeon).", "Together these used 13 vCPU-minutes."]}}